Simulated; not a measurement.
{"formula": "Ca2Au5Si", "space_group": "I4mm", "property": "Bader charges", "method": {"name": "r²SCAN, with Bader's analysis of the density", "program": "our DFT code", "known_error": "In our tests on over 100 crystals, our DFT code's and VASP's mean charges of an element differed by 0.01 e in the median, and by about 0.3 e at most, in perchlorates, where our DFT code's match a calculation with all the electrons."}, "notes": ["Sites are numbered by element in the order of the structure's list, and are given only where an element's atoms differ by 0.05 e or more.", "A Bader charge is not an oxidation state: in a salt it's usually smaller, and in an alloy it also counts how the atoms share the space.", "Our own script averages the atoms' charges, and gives any maximum of the density on a bond between two like atoms of a non-metal or metalloid to those atoms.", "Electrons between the atoms, as in an electride, count as an atom's unless the density has a maximum there.", "The values leave out spin–orbit coupling."], "values": {"mean_charges_e": {"Ca": 1.5, "Au": -0.87, "Si": 1.37}, "charges_of_unlike_sites_e": {"Au1": -1.14, "Au2": -0.81}, "mean_basin_volumes_Å3": {"Ca": 15.2, "Au": 29.0, "Si": 10.6}}, "structure": {"cell": {"a": 6.154, "c": 9.808}, "sites": [["Ca", "4b", 0, 0.5, 0], ["Au", "2a", 0, 0, 0.0816], ["Au", "8c", 0.2405, 0.2405, 0.2594], ["Si", "2a", 0, 0, 0.845]], "relaxed_in": "r²SCAN", "starting_structure": "a calculated one from the Alexandria database"}, "ground_state": {"method": "r²SCAN", "program": "our DFT code", "energy_above_hull_meV_per_atom": 104, "magnetic_order": "none"}, "run_times": {"this_property": ["Our DFT code, r²SCAN single point with Bader charges (8 atoms, 8×8×8 k-mesh): 46 s on 4 vCPUs (Intel Xeon)."]}}